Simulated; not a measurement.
{"formula": "FeCu2Al3", "space_group": "P4/mmm", "property": "Bader charges", "method": {"name": "r²SCAN, with Bader's analysis of the density", "program": "our DFT code", "known_error": "In our tests on over 100 crystals, our DFT code's and VASP's mean charges of an element differed by 0.01 e in the median, and by about 0.3 e at most, in perchlorates, where our DFT code's match a calculation with all the electrons."}, "notes": ["Sites are numbered by element in the order of the structure's list, and are given only where an element's atoms differ by 0.05 e or more.", "A Bader charge is not an oxidation state: in a salt it's usually smaller, and in an alloy it also counts how the atoms share the space.", "Our own script averages the atoms' charges, and gives any maximum of the density on a bond between two like atoms of a non-metal or metalloid to those atoms.", "Electrons between the atoms, as in an electride, count as an atom's unless the density has a maximum there.", "The remaining notes are on the crystal's structure and ground state.", "r²SCAN puts the magnetic metals Cr, Fe and Co too low in energy beside many of their compounds, so one that has been made can seem unstable, most of all where that element is among its competing phases."], "caution": "The crystal's structure or ground state is in some doubt; see the notes after the results.", "values": {"mean_charges_e": {"Fe": -2.32, "Cu": -1.33, "Al": 1.66}, "charges_of_unlike_sites_e": {"Al1": 1.36, "Al2": 1.81}, "mean_basin_volumes_Å3": {"Fe": 19.3, "Cu": 17.4, "Al": 6.9}}, "structure": {"cell": {"a": 2.916, "c": 8.788}, "sites": [["Fe", "1a", 0, 0, 0], ["Cu", "2g", 0, 0, 0.3265], ["Al", "1d", 0.5, 0.5, 0.5], ["Al", "2h", 0.5, 0.5, 0.151]], "relaxed_in": "r²SCAN", "starting_structure": "a guess, made by putting other elements into another crystal's structure, and relaxing or resizing it with learned potentials"}, "ground_state": {"method": "r²SCAN", "program": "our DFT code", "energy_above_hull_meV_per_atom": 5, "magnetic_order": "antiferromagnetic"}, "notes_on_the_results": {"notes": ["The remaining notes are on the crystal's structure and ground state.", "DFT often gives a metal weak moments that the real one lacks, so this one's may not be real."]}, "run_times": {"this_property": ["Our DFT code, r²SCAN single point with Bader charges, 2 runs (12 atoms, 576 k-points, spin-polarised): 21 to 25 s each on 16 vCPUs (AMD EPYC)."]}}